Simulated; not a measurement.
{"subject": "Segregation of Mg to the coincidence interface of W(001) with TiN(001)", "series": ["Guests at the coincidence interface of W(001) with TiN(001), in which the guest changes", "Mg at the interfaces of W (bcc), in which the other material or the faces that meet changes"], "method": "Plane-wave PAW r²SCAN, at a cutoff of 510 eV, with no spin–orbit coupling, zero-point energy or entropy. The periodic cell has 143 sites and one guest for every 0.80 nm² of the interface, 9.0 Å from its images. Its size is fixed, and its second interface, whose atoms are held, is 14.6 Å away across the W. The learned potential PET-MAD proposed forms at the interface from 30 starts. r²SCAN relaxed 8 of those forms, mostly the likeliest to be lowest. The perfect crystal, in a cell of 128 sites, was searched likewise. The starts had the guest both on sites and in holes, and an atom that it replaces goes to the perfect crystal. The interface has more symmetry than the whole cell, so some of the forms that were relaxed may be near copies. Only the lowest of any that match is listed. A guest beside a vacancy wasn't tried, and a large one may lie lower there. Nor was it tried on the sites of the TiN or inside that, where it may lie lower. Relaxations ran to 0.015 eV/Å, looser than the program's default, on 5 k-points with a Gaussian smearing of 0.25 eV. Each energy is a single point on 30 k-points, at a smearing of 0.15 eV, with a search for lower electronic states, extrapolated to no smearing. In those the program solves a few k-points and interpolates to the rest, which isn't its default, and the search's trials take a coarser mesh. The other cells' meshes are about as dense. The other methods are such single points on r²SCAN's lowest structures, scaled to their own volume of W: PBEsol (480 eV, lengths × 0.9952) and RPBE (480 eV, lengths × 1.0091). Neighbours are an element's atoms up to 1.25 times as far as its nearest. A segregation energy is a form's energy less that of the guest's lowest form in the perfect crystal, so a negative one means that the interface binds it. Whether the guest would dissolve or precipitate isn't tested.", "known_errors": "In our tests on 6 cases at interfaces, twice the area moved the lowest segregation energy by 0.04 eV on average (8% of the mean size, and at most 0.11 eV), and the change in the work of separation by 0.07 eV on average (8% of the mean size, and at most 0.18 eV). Harder searches on other potentials found a form over 0.05 eV lower, in the bulk or at the interface, in none of 20 random cases, and on the faces in 4 of 20. None of those tests had a compound wire or SiO2. ", "lab_check": "Too few measurements could be compared to pass or fail our segregation energies at interfaces. Against the only one, a loosely measured enthalpy at Al's interface with Al₂O₃, r²SCAN bound the guest too weakly, by 57% of the measured size.", "clean_interface": {"method": "r²SCAN", "surface_cells_of_wire_and_partner": [8, 9], "angle_between_their_shortest_lattice_vectors_deg": 45.0, "wire_strain_percent": 0, "partner_principal_strains_percent": [-0.2, -0.2], "wire_thickness_A": 14.6, "partner_thickness_A": 8.7, "wire_atoms_in_a_full_layer": 8, "wire_atoms_added_at_the_interface": -1, "wires_outer_layers": [{"atoms": 7, "spacing_from_the_partners_first_layer_A": 2.14}], "pairs_across_the_interface": {"W-N": {"shortest_A": 2.17, "within_2.8_A": {"pairs_per_nm2": 8.7, "mean_A": 2.23}}, "W-Ti": {"shortest_A": 2.57, "within_3.86_A": {"pairs_per_nm2": 39.8, "mean_A": 3.21}}}, "work_of_separation_J_m2": 2.54, "parted_face": "The faces keep the interface's own arrangement or number of atoms, so they aren't both perfect.", "work_of_adhesion_against_a_perfect_face_J_m2": 2.47, "work_of_parting_one_layer_within_the_wire_J_m2": 5.62, "found_by": "learned potentials' searches over translations and the number of the wire's atoms, with the lowest forms relaxed in r²SCAN. The orientation and termination were chosen, and the interface was kept sharp."}, "in_the_perfect_crystal": [{"form": "in place of W", "r²SCAN": {"site_without_the_guest": {"neighbours": "14 W at a mean 2.92 Å", "Voronoi_volume_A3": 15.9}, "guest_to_neighbours_A": {"W": [2.78, 2.78, 2.78, 2.78, 2.78, 2.78, 2.78, 2.78, 3.14, 3.14, 3.14, 3.14, 3.14, 3.14]}, "guest_Voronoi_volume_A3": 16.3, "largest_move_of_the_host_A": 0.04, "guest_Bader_charge_e": 1.59}}], "at_the_interface": [{"form": "in place of W, 1.1 Å from the plane (the tightest site)", "r²SCAN": {"site_without_the_guest": {"neighbours": "2 N at a mean 2.64 Å, 8 W at a mean 2.93 Å and 2 Ti at a mean 2.65 Å", "Voronoi_volume_A3": 15.7}, "guest_to_neighbours_A": {"N": [2.59, 2.76], "Ti": [2.66, 2.72], "W": [2.73, 2.74, 2.77, 2.78, 3.09, 3.13, 3.16, 3.22, 3.26]}, "guest_Voronoi_volume_A3": 16.5, "largest_move_of_the_host_A": 0.12, "guest_Bader_charge_e": 1.55, "segregation_energy_eV": -1.32}}, {"form": "in place of W, 1.1 Å from the plane", "r²SCAN": {"site_without_the_guest": {"neighbours": "1 N at a mean 2.17 Å, 7 W at a mean 2.87 Å and 3 Ti at a mean 2.94 Å", "Voronoi_volume_A3": 16.2}, "guest_to_neighbours_A": {"N": [2.23], "Ti": [2.58, 3.12, 3.12], "W": [2.64, 2.64, 2.95, 2.95, 3.06, 3.07, 3.15]}, "guest_Voronoi_volume_A3": 17.2, "largest_move_of_the_host_A": 0.11, "guest_Bader_charge_e": 1.54, "segregation_energy_eV": -1.19}}, {"form": "in place of W, 1.1 Å from the plane", "r²SCAN": {"site_without_the_guest": {"neighbours": "1 N at a mean 2.17 Å, 6 W at a mean 2.84 Å and 4 Ti at a mean 3.06 Å", "Voronoi_volume_A3": 16.9}, "guest_to_neighbours_A": {"N": [2.09], "W": [2.76, 2.76, 2.79, 2.79, 3.14, 3.3, 3.38, 3.39], "Ti": [2.88, 3.01, 3.01, 3.13]}, "guest_Voronoi_volume_A3": 17.6, "largest_move_of_the_host_A": 0.06, "guest_Bader_charge_e": 1.57, "segregation_energy_eV": -1.17}}, {"form": "in place of W, 1.1 Å from the plane", "r²SCAN": {"site_without_the_guest": {"neighbours": "1 N at a mean 2.18 Å, 7 W at a mean 2.90 Å and 2 Ti at a mean 2.78 Å", "Voronoi_volume_A3": 16.4}, "guest_to_neighbours_A": {"N": [2.2], "Ti": [2.63, 2.98, 3.23], "W": [2.67, 2.68, 2.9, 2.91, 3.15, 3.16, 3.21]}, "guest_Voronoi_volume_A3": 17.4, "largest_move_of_the_host_A": 0.13, "guest_Bader_charge_e": 1.55, "segregation_energy_eV": -1.13}}, {"form": "in place of W, 2.6 Å from the plane (the roomiest site)", "r²SCAN": {"site_without_the_guest": {"neighbours": "12 W at a mean 2.91 Å", "Voronoi_volume_A3": 17.5}, "guest_to_neighbours_A": {"W": [2.72, 2.72, 2.8, 2.8, 2.81, 2.85, 2.87, 3.11, 3.12, 3.15, 3.18, 3.2], "Ti": [3.73, 4.06]}, "guest_Voronoi_volume_A3": 18.6, "largest_move_of_the_host_A": 0.14, "guest_Bader_charge_e": 1.56, "segregation_energy_eV": 0.04}}], "lowest_form": {"segregation_energy_eV": {"r²SCAN": -1.32, "PBEsol": -1.27, "RPBE": -1.29}, "agreement": "The methods agree on the sign. In r²SCAN, PBEsol and RPBE the interface binds the guest. They span 0.05 eV, or 4% of the largest."}, "cohesion": {"method": "The cell is parted between its two materials by 13 Å of vacuum, with a dipole correction, and relaxed. The change in the work of separation is the guest's energy on the faces less that in its lowest form at the interface (Rice and Wang's measure), so a positive one strengthens it and a negative one embrittles it. This is ideal brittle parting, with no plasticity, and it matters only as far as the guest gathers there. r²SCAN relaxed 6 of the potential's forms on the faces. The two materials stay joined at the cell's second interface.", "lab_check": "This sort missed its lab check, of the sign of a guest's effect on adhesion. With the guest in the lowest form that counted on either face, r²SCAN (in some cases r²SCAN+rVV10) had the right sign in 12 of 13 cases where it lowers a measured adhesion, and in 6 of 11 where it raises one (3 of 11 before we found values on oxides' faces unsound, and stopped counting them). With the guest kept on the wire's face those were 9 of 13 and 9 of 11. Most of the measurements are loose, and a bare face can be far more reactive than a real one.", "with_the_guest_on_the_face_of_the_wire": {"form": "in place of W, 0.4 Å beyond the outermost plane of the face of W", "r²SCAN": {"site_without_the_guest": {"neighbours": "7 W at a mean 2.82 Å"}, "guest_off_that_site_A": 0.47, "guest_to_neighbours_A": {"W": [2.9, 2.92, 2.92, 2.93, 3.22, 3.22, 3.3, 3.3, 3.41]}, "largest_move_of_the_host_A": 0.06, "guest_Bader_charge_e": 1.4, "change_in_work_function_eV": -0.08, "segregation_energy_eV": -3.24}, "change_in_work_of_separation_eV_per_guest": {"r²SCAN": -1.93, "PBEsol": -1.88, "RPBE": -1.66}, "at_this_coverage": {"r²SCAN": {"J_m2": -0.38, "percent_of_the_clean_work": -15.2}}, "agreement": "The methods agree on the sign. In r²SCAN, PBEsol and RPBE it lowers the work of separation of the interface. They span 0.27 eV, or 14% of the largest."}, "with_the_guest_on_the_face_of_the_other_material": {"form": "added, 2.2 Å beyond the outermost plane of the face of TiN", "r²SCAN": {"guest_to_neighbours_A": {"N": [2.17]}, "largest_move_of_the_host_A": 0.06, "guest_Bader_charge_e": 0.39, "change_in_work_function_eV": 0.83, "segregation_energy_eV": -0.16}, "change_in_work_of_separation_eV_per_guest": {"r²SCAN": 1.16, "PBEsol": 1.11, "RPBE": 1.22}, "at_this_coverage": {"r²SCAN": {"J_m2": 0.23, "percent_of_the_clean_work": 9.1}}, "agreement": "The methods agree on the sign. In r²SCAN, PBEsol and RPBE it raises the work of this parting, which isn't the easiest. They span 0.11 eV, or 9% of the largest."}}, "structure": {"about": "The lowest form at the interface, relaxed in r²SCAN, in Å, from the guest outwards. The interface is normal to z.", "cell": [[6.338, 6.338, 0.0], [-6.338, 6.338, 0.0], [-0.325, -0.159, 23.253]], "atoms": "Mg 0.00 0.00 0.00; N -0.88 1.01 2.21; Ti -0.93 -1.10 2.24; Ti 1.22 1.06 2.19; W 1.60 1.55 -1.57; W -1.62 1.57 -1.54; N 1.20 -1.07 2.24; W -1.61 -1.66 -1.52; W 1.61 -1.66 -1.54; W -0.01 -0.05 -3.09; W 0.28 3.11 -0.05; W 3.15 0.18 -0.04; W -3.21 -0.23 -0.04; W -0.15 -3.25 -0.04; N -3.02 -1.01 1.99; N -0.85 -3.18 2.02; N 1.15 3.14 1.95; Ti -2.97 1.10 2.26; N 3.30 0.99 1.97; Ti -0.97 3.13 2.24; Ti 1.27 -3.16 2.25; Ti 3.34 -1.13 2.24; W -0.01 3.12 -3.15; W -3.16 3.10 -0.03; W 3.16 -0.05 -3.14; Ti -0.86 1.02 4.27; W -3.18 -0.05 -3.14; W -0.01 -3.22 -3.14; N -0.90 -1.08 4.28; N 1.24 1.05 4.23; Ti 1.21 -1.05 4.26; Ti -3.02 -3.18 2.01; N -3.02 3.15 2.13; W -1.60 4.69 -1.50; W 1.60 4.68 -1.56; W -1.60 1.53 -4.71; W 1.57 1.54 -4.72; W 4.73 1.54 -1.54; W 1.56 -1.63 -4.70; W -4.78 1.51 -1.48; W -1.60 -1.63 -4.71; Ti -3.02 -1.07 4.20; N -3.01 1.04 4.30; Ti 1.22 3.16 4.16; Ti -0.88 -3.20 4.23; N -0.89 3.16 4.27; W 3.17 3.12 -3.13; W -3.18 3.12 -3.12; Ti 3.34 1.04 4.17; N 1.22 -3.19 4.31; N 3.34 -1.06 4.28; Ti -5.08 -1.12 2.12; N -5.10 1.07 2.26; Ti -0.96 -5.24 2.13; N -0.84 5.33 2.10; N -3.00 -3.19 4.13; Ti -3.01 3.16 4.30; W -0.07 6.17 -0.01; W -0.02 -0.04 -6.27; Ti -0.86 -1.06 6.39; N -0.90 1.04 6.39; Ti 1.24 1.00 6.39; N 1.23 -1.10 6.42; N -5.11 -1.08 4.22; Ti -5.15 1.01 4.23; Ti -0.85 5.30 4.22; W 1.57 4.71 -4.72; N -0.90 -5.29 4.26; W 4.74 1.54 -4.71; W 4.73 -1.63 -4.69; W 1.57 -4.80 -4.68; W -0.01 6.29 -3.11; W -0.02 3.13 -6.29; W 3.15 -0.04 -6.29; W -3.19 -0.04 -6.29; W -0.02 -3.21 -6.28; N -3.00 -1.08 6.34; Ti -0.87 3.14 6.35; N 1.24 3.15 6.31; N -0.89 -3.19 6.35; Ti -3.04 1.02 6.42; N 3.36 1.04 6.35; Ti 3.32 -1.04 6.39; Ti 1.23 -3.20 6.46; Ti -3.01 -3.21 6.31; W 3.15 3.13 -6.28; W 3.15 -3.21 -6.27; N -3.00 3.15 6.39; W 1.56 -1.62 -7.85; W -1.60 1.55 -7.87; W 1.56 1.55 -7.89; W -1.61 -1.62 -7.87; Ti -5.10 -1.03 6.39; N -5.11 1.05 6.42; N -0.88 5.27 6.35; Ti -0.85 -5.30 6.42; N 1.24 1.07 8.31; Ti -0.94 1.07 8.47; N -0.85 -1.01 8.54; Ti 1.24 -1.15 8.57; W 6.32 -0.04 -6.28; Ti -2.95 -1.14 8.44; Ti -0.96 -3.12 8.41; Ti 1.24 3.15 8.40; N -3.02 0.96 8.55; N -0.85 3.14 8.53; Ti 3.42 1.08 8.49; N 3.32 -1.01 8.54; W 4.72 1.54 -7.87; W 1.56 -4.79 -7.83; W 1.56 4.71 -7.89; W 4.73 -1.62 -7.86; W -0.03 -0.02 -9.44; N 1.23 -3.22 8.79; Ti -2.92 3.21 8.43; N -3.02 -3.20 8.51; N -5.10 -1.13 8.35; W -0.04 -3.20 -9.42; W 3.15 -0.03 -9.44; Ti -0.92 5.20 8.44; W -0.02 3.14 -9.45; W -3.19 -0.05 -9.44; Ti -5.10 1.06 8.57; N -0.84 -5.37 8.57; W 3.15 -3.20 -9.41; W 3.13 3.14 -9.45; W -0.39 -0.32 10.67; W 2.83 -0.32 10.67; W -0.41 3.00 10.67; W 1.55 -1.58 -10.98; W -3.56 0.01 10.70; W -1.60 1.56 -11.06; W -1.63 -1.62 -11.07; W 1.55 1.55 -11.10; W -0.13 -3.42 10.79; W 6.30 -0.05 -9.43; W 2.86 3.00 10.66; W 2.57 -3.40 10.80; W 1.55 -4.81 -10.92; W 4.70 1.56 -11.06; W 4.73 -1.62 -11.07; W 1.55 4.73 -11.10; W 6.01 0.00 10.71"}, "run_times": ["relaxations with the learned potential PET-MAD, which propose the guest's sites, 3 runs (128 to 143 atoms): 116 to 182 s each on 16 vCPUs (AMD EPYC, Intel Xeon).", "r²SCAN relaxation, 14 runs (128 to 144 atoms): 126 to 1,020 s each on 8 vCPUs (AMD EPYC, Intel Xeon).", "r²SCAN single point, with a search for lower electronic states, in the DFT code, 10 runs (128 to 143 atoms): 486 to 2,229 s each on 16 vCPUs (AMD EPYC, Intel Xeon).", "PBEsol stresses of the perfect crystal, for its lattice, in the DFT code (1 atoms): 4 s on 16 vCPUs (AMD EPYC).", "PBEsol single point, with a search for lower electronic states, in the DFT code, 7 runs (128 to 144 atoms): 24 to 63 s each on one H100.", "PBEsol single point, with a search for lower electronic states, in the DFT code (128 atoms): 142 s on 16 vCPUs (Intel Xeon).", "RPBE stresses of the perfect crystal, for its lattice, in the DFT code (1 atoms): 5 s on 16 vCPUs (AMD EPYC).", "RPBE single point, with a search for lower electronic states, in the DFT code, 8 runs (128 to 144 atoms): 15 to 46 s each on one H100.", "r²SCAN relaxation, 8 runs (143 to 144 atoms): 20 to 34 s each on one H100.", "r²SCAN single point, with a search for lower electronic states, in the DFT code, 5 runs (143 to 144 atoms): 77 to 106 s each on one H100."]}